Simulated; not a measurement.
{"formula": "Ca2Ni3PtP4", "space_group": "P-4m2", "property": "orbital make-up of the electronic states", "method": {"name": "r²SCAN, with Löwdin's projections of the states", "program": "our DFT code", "known_error": "In our tests on 61 crystals, our DFT code and VASP agreed within 0.05 eV on a centre and 1 point on a share nine times in ten, but another choice of orbitals often changes a share by 10 to 60% of itself, and typically moves a centre by 0.1 eV, or by 0.3 for an early metal's d and 0.7 for a metal's p."}, "notes": ["Our DFT code projects the states on free atoms' orbitals, made orthogonal by Löwdin's method, and our own script averages over energy, so counts and shares are approximate.", "A shell's centre is the mean energy of the middle 80% of its filled states, over all its element's atoms, and its marks are the means around their 10% and 90% points. Its count includes its share of the bonds, so a formally empty shell has one too.", "Energies are from the Fermi level, and states are counted down to −12 eV, or −17 for P 3p. A shell may have gaps between its marks, so its centre is a mean and needn't be a level. Weight in a distant band can pull a mark far out, and the centre too.", "Densities of states are of both spins, and are converged to about 5%, except beside narrow peaks and in dips. Those at the Fermi level are averaged over about 0.1 eV, so beside a steep edge they take in its tail.", "The rest of the states lies in shells that aren't named, such as most elements' outer s, or in no orbital, as between the atoms. Most metals' empty p shells aren't projected on, so their neighbours' counts and shares take in part of that weight.", "The empty d shell of Ca is projected on for the shares, and not for the counts.", "The d shell of Ca is wide enough to take in part of the neighbours' states, so its weight at the Fermi level can be too high.", "These states are calculated without spin–orbit coupling, which would split Pt 5d."], "structure": {"cell": {"a": 4.004, "c": 9.327}, "sites": [["Ca", "2g", 0, 0.5, 0.2595], ["Ni", "1a", 0, 0, 0], ["Ni", "2g", 0, 0.5, 0.6144], ["Pt", "1b", 0.5, 0.5, 0], ["P", "1c", 0.5, 0.5, 0.5], ["P", "1d", 0, 0, 0.5], ["P", "2g", 0, 0.5, 0.8559]], "relaxed_in": "r²SCAN", "starting_structure": "a calculated one from the Alexandria database"}, "values": {"filled_shells": {"Ni 3d": {"electrons_per_atom": 8.9, "centre_eV": -2.42, "lower_mark_eV": -4.5, "upper_mark_eV": -0.9}, "Pt 5d": {"electrons_per_atom": 9.0, "centre_eV": -4.31, "lower_mark_eV": -6.3, "upper_mark_eV": -1.6}, "P 3p": {"electrons_per_atom": 4.0, "centre_eV": -4.45, "lower_mark_eV": -6.9, "upper_mark_eV": -1.0}}, "states_at_the_fermi_level_per_eV_per_atom": 0.49, "mean_states_per_eV_per_atom_in_ranges_from_the_fermi_level": {"−1.5 to 0 eV": 0.6, "−0.3 to 0 eV": 0.67, "0 to 0.3 eV": 0.34, "0 to 1.5 eV": 0.34}, "shares_at_the_fermi_level_percent": {"Ni 3d": 40, "P 3p": 28, "Pt 5d": 12, "Ca 3d": 8, "the rest": 12}, "states_at_the_fermi_level_per_eV_per_atom_of_its_element": {"Ca 3d": 0.2, "Ni 3d": 0.65, "Pt 5d": 0.58, "P 3p": 0.34}}, "ground_state": {"method": "r²SCAN", "program": "our DFT code", "energy_above_hull_meV_per_atom": 90, "magnetic_order": "none"}, "notes_on_the_results": {"notes": ["Within 1.5 eV of the Fermi level the density of states, per eV and atom and averaged over about 0.1 eV, is highest (0.90) at the lower end of that range. Within 1.5 eV of the Fermi level it is lowest (0.23) at the upper end of that range."]}, "run_times": {"this_property": ["Our DFT code, r²SCAN single point with density of states, 2 runs (10 atoms, 324 k-points, 1,792-point k-mesh for the density of states): 21 to 25 s each on 16 vCPUs (AMD EPYC).", "Of these, the runs added for the analysis of the shells (methods run: r²SCAN) used 5.6 vCPU-minutes.", "Of these, the runs added for the analysis of the Fermi level (methods run: r²SCAN) used 6.7 vCPU-minutes.", "A calculation may also rest on runs that weren't added for it."]}}